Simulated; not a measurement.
{"formula": "B6As", "space_group": "R-3m", "property": "point defect", "of": {"defect": "As vacancy"}, "method": {"name": "HSE06 supercell at one k-point, with the atoms held where r²SCAN left them after a search in PBEsol, and corrected for its size, with a higher spin's energy counted from its closed shell's by a second code", "program": "VASP 6.6.1, with our DFT code for the band gap and the permittivities, our DFT code for the step to the valence-band top, our DFT code for the energy of a higher spin against its closed shell, and pydefect 0.10.1 for the correction", "known_error": "This sort of defect wasn't checked systematically, but donors' levels deeper than 0.1 eV were 0.3 eV from measured ones on average, and anion vacancies' 0.5 eV. Any check of this hybrid's levels against measurement, here or in the notes, used r²SCAN's step from the supercell's highest filled level to the valence-band top. None was repeated with the hybrid's own step, which is used here. That step is calculated in our DFT code, and is taken to be the same in VASP. None of those checks against measurement had a state whose energy was counted from its closed shell's by a second code, as one is here."}, "notes": ["Charges from +3 to −3 were calculated, in a supercell of 112 atoms whose images lie 10.6 Å apart. There, at one mean-value k-point, away from Γ, VASP relaxed 20 defect structures with PBEsol, and then, with r²SCAN, the best at each charge that the defect held. A relaxation stops, often at its first step in the second functional, once it is predicted to gain under 4 meV more in the first or 8 meV in the second, and that gain is counted. One that runs out of steps may have up to 50 meV left. The size correction (after Kumagai and Oba) uses a static permittivity of 7.5 to 8.2 by axis.", "The remaining notes are on the crystal's structure and ground state.", "The gap in r²SCAN is typically 20 to 30% too narrow, by our tests."], "caution": "Some of these results are doubtful; see the notes after them.", "values": {"host_band_gap_eV": 3.4, "stable_charges": [1, 0, -1, -2], "transition_levels": [{"charges": "+1/0", "above_valence_band_eV": 1.6, "below_conduction_band_eV": 1.81}, {"charges": "0/-1", "above_valence_band_eV": 2.62, "below_conduction_band_eV": 0.79}, {"charges": "-1/-2", "above_valence_band_eV": 3.1, "below_conduction_band_eV": 0.3}]}, "structure": {"cell": {"a": 6.132, "c": 11.896}, "sites": [["B", "18h", 0.1033, 0.8967, 0.3816], ["B", "18h", 0.1503, 0.8497, 0.5279], ["As", "6c", 0, 0, 0.1004]], "relaxed_in": "r²SCAN", "starting_structure": "a calculated one from the Materials Project"}, "ground_state": {"method": "r²SCAN", "program": "our DFT code", "energy_above_hull_meV_per_atom": 0, "magnetic_order": "none"}, "notes_on_the_results": {"notes": ["VASP then ran HSE06 on five of the defect's structures and on the perfect cell, with the atoms held. Those are the states that were stable in r²SCAN or might become so, and the hybrid hasn't tested any other charge. The valence-band top is the perfect cell's highest level, moved by HSE06's own step from its k-point to the true top, and the gap of 3.4 eV is HSE06's by our DFT code. The step from the perfect cell's highest filled level to the valence-band top is 0.37 eV, by two HSE06 runs in our DFT code on r²SCAN's structures: the perfect supercell at its one k-point, and the crystal's own cell on a k-mesh. Having only one k-point shifts that level, usually downwards through the exact exchange, and counting the step from it cancels that error.", "As the Fermi level rises through the gap, the defect's charge goes from +1 to 0, then −1, then −2. (+1/0) lies 1.60 eV above the valence-band top and 1.81 eV below the conduction-band bottom. (0/−1) lies 2.62 eV above the valence-band top and 0.79 eV below the conduction-band bottom. (−1/−2) lies 3.10 eV above the valence-band top and 0.30 eV below the conduction-band bottom.", "At a charge of +1, its 3 nearest B (at first 2.00 Å away) move about 0.1 Å outwards, and its nearest As (at first 2.39 Å away) moves about 0.25 Å inwards. At a charge of 0, with one unpaired electron and 52% of the atoms' spin on one As, its 3 nearest B (at first 2.00 Å away) move by under 0.05 Å on average, and its nearest As (at first 2.39 Å away) moves about 0.1 Å inwards. At a charge of −1, with two unpaired electrons and 61% of the atoms' spin on two B and one As, its 3 nearest B (at first 2.00 Å away) move by under 0.05 Å on average, and its nearest As (at first 2.39 Å away) moves about 0.2 Å inwards. At a charge of −2, with one unpaired electron and 75% of the atoms' spin on three B, its 3 nearest B (at first 2.00 Å away) move about 0.05 Å inwards, and its nearest As (at first 2.39 Å away) moves about 0.25 Å inwards.", "Where a closed shell's last filled and first empty orbitals lay close in energy and were at least partly localised, our DFT code relaxed it in r²SCAN both without spin and as a triplet. For the charge of −1, where they lay 0.49 eV apart, the triplet was then relaxed in VASP too, and there it lies 0.12 eV lower than the closed shell, and so takes its place. So the spin at −1 is unsure in r²SCAN. Our DFT code then ran HSE06 on both spins, each held at its own structure in r²SCAN. The higher spin's energy is VASP's for the closed shell plus our DFT code's difference, and its atoms' spins are our DFT code's, by Hirshfeld's partition. In HSE06 the triplet at −1 is 0.03 eV lower than the closed shell, and takes its place. That is too near for HSE06 to settle the spin. No state with opposed spins and no net moment was sought.", "That near the conduction-band bottom, and at so high a charge, (−1/−2) may not lie in the gap at all, given the error of the correction for the cell's size.", "Each charge's spin was chosen in PBEsol, unless a triplet was run as above, and at a k-point that splits degenerate levels, so a higher one may be the true one.", "HSE06 often makes so wide a gap too narrow, by a few tenths of an eV or, in the widest, by over 2 eV, so levels may lie further from one edge or both than is given, and one just inside the true gap may be missed.", "Separate calculations, on this crystal or similar ones, suggest that, at a charge of −2 or −3, the vacancy may have a lower structure than this search found, in which an atom of another element has left its own site for the empty one. So a level may be off by some tenths of an eV. The values and notes are for the structures that were found, which may persist behind a barrier that wasn't calculated."]}, "run_times": {"this_property": ["Our DFT code, r²SCAN single point (14 atoms, 80 k-points): 4 s on 4 vCPUs (AMD EPYC 9R14).", "Our DFT code, HSE06 single point with band energies (14 atoms, 80 k-points, bands at 5 k-points): 41 s on 16 vCPUs (AMD EPYC).", "Our DFT code, r²SCAN single point with band energies (14 atoms, 175 k-points, bands at 4 k-points): 8 s on 4 vCPUs (AMD EPYC).", "Our DFT code, r²SCAN DFPT Γ-point phonons, permittivity and Born charges with their ground state (14 atoms, 5×5×5 k-mesh, further k-points of its own for the field's response): 18 s on 16 vCPUs (AMD EPYC).", "pydefect, finite-size charge corrections, 30 runs: 2 to 4 s each on 4 vCPUs, summing to 72 s.", "Our DFT code, r²SCAN relaxation of a supercell's atoms, to compare its spins, 2 runs (111 atoms, 1 k-point): 41 s (1 step) and 5.8 min (spin-polarised, 4 steps) on 4 vCPUs (Intel Xeon).", "Our DFT code, HSE06 single point of a supercell, to compare its spins, 2 runs (111 atoms, 1 k-point): 2.6 min and 5.5 min (spin-polarised) on 4 vCPUs (Intel Xeon).", "Our DFT code, HSE06 single point of the perfect supercell for the step to the valence-band top (112 atoms, 1 k-point): 41 s on 16 vCPUs (Intel Xeon).", "Our DFT code, HSE06 single point with band edges for the step to the valence-band top (14 atoms, 125 k-points): 31 s on 16 vCPUs (Intel Xeon).", "Its runs, timed or not, include those on the perfect crystal, and the semilocal search for the defect's structures."]}}